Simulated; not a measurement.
{"formula": "Nb2Co3Ru3", "space_group": "Pmmm", "property": "plasma frequency and Fermi velocity", "method": {"name": "r²SCAN", "program": "The DFT code and BoltzTraP2 26.3.1", "known_error": "In our tests on 28 metals, its plasma frequencies missed the measured ones by 13% in the median and were mostly too high, most of all in the magnets Fe and FeSn, at 1.7 and 2.6 times the measured."}, "notes": ["BoltzTraP2 interpolated the bands from 15872 irreducible k-points. The sums over the Fermi surface are at 300 K, without spin–orbit coupling. The plasma frequency is Drude's, unscreened. All electrons are taken to have one mean free path λ, which isn't calculated. Correlations that make electrons heavier are left out.", "These are the figures of the magnetic order that is given, and can change much with that order.", "The remaining notes are on the crystal's structure and ground state.", "r²SCAN puts the magnetic metals Cr, Fe and Co too low in energy beside many of their compounds, so one that has been made can seem unstable, most of all where that element is among its competing phases.", "r²SCAN can give a metal moments that are too large, or that the real one lacks, and can choose the wrong order."], "structure": {"cell": {"a": 3.739, "b": 3.842, "c": 7.522}, "sites": [["Nb", "2q", 0, 0, 0.2497], ["Co", "1b", 0.5, 0, 0], ["Co", "2t", 0.5, 0.5, 0.2456], ["Ru", "1d", 0.5, 0, 0.5], ["Ru", "1e", 0, 0.5, 0], ["Ru", "1g", 0, 0.5, 0.5]], "relaxed_in": "r²SCAN", "starting_structure": "a calculated one from the Alexandria database"}, "values": {"plasma_frequency_eV": 4.22, "rms_fermi_velocity_1e5_m_per_s": 3.33, "resistivity_times_mean_free_path_1e-16_ohm_m2": 10.2, "lowest_plasma_frequency_eV": 3.34, "highest_plasma_frequency_eV": 4.91, "resistivity_times_mean_free_path_along_best_axis_1e-16_ohm_m2": 7.49, "resistivity_times_mean_free_path_along_worst_axis_1e-16_ohm_m2": 16.0}, "ground_state": {"method": "r²SCAN", "program": "dft", "energy_above_hull_meV_per_atom": 89, "magnetic_order": "antiferromagnetic"}, "notes_on_the_results": {"notes": ["The plasma frequency is 4.91 eV along b, 4.27 along c and 3.34 along a, with a root mean square of 4.22. On their own k-mesh, these sums have 0.83 states per eV and atom at the Fermi level.", "The resistivity times λ is 7.49 × 10⁻¹⁶ Ω m² along b, 10.3 along c and 16.0 along a, with a harmonic mean of 10.2."]}, "run_times": {"this_property": ["r²SCAN single point with band energies, 93 runs (16 atoms, 400 k-points, spin-polarised): from 34 s (bands at 213 k-points) to 95 s (bands at 338 k-points) on 16 vCPUs, summing to 97 min.", "BoltzTraP2, band interpolation and Boltzmann transport, 5 runs (16 atoms, 28 bands): from 6 s (425 irreducible k-points) to 81 s (2,835 irreducible k-points) on 4 vCPUs (AMD EPYC), summing to 1.9 min.", "BoltzTraP2, band interpolation and Boltzmann transport, 2 runs (16 atoms, 28 bands): 4.1 min (7,800 irreducible k-points) and 16 min (15,872 irreducible k-points) on 32 vCPUs (AMD EPYC).", "Together these used 37 vCPU-hours."]}}